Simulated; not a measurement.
{"material": "monolayer α-In₂Se₃ (tetrahedral In down) on Ag(110)", "family": "contacts to monolayer semiconductors", "design": {"channel": "tetra-down-In2Se3", "contact": "Ag", "face": "(110)"}, "system": "monolayer α-In₂Se₃ (tetrahedral In down) on Ag(110)", "channel": "α-In₂Se₃ (tetrahedral In down)", "contact": "Ag", "contact_structure": "fcc", "contact_face": "(110)", "method": "One unstrained sheet on a slab of the contact, relaxed in r²SCAN+rVV10 by our DFT code, with 0.1 eV of Gaussian smearing, from a structure that the learned potential PET-MAD had chosen and relaxed. The Fermi level and the electrostatic potential are from r²SCAN+rVV10 single points in our DFT code. The work of separation is from r²SCAN+rVV10 single points on the whole and its two parts, in our DFT code. The free sheet's HSE06 band edges, from our DFT code, with corrections for spin–orbit coupling and the k-mesh from r²SCAN+rVV10 in VASP 6.6.1 (our patched build), are placed by the electrostatic potential at the sheet's innermost atoms. The values are the cells' weighted mean. The sheet can shift the work function even of this contact's underside, so that is taken from a single point on each bare slab, with the contact's atoms left in place, in r²SCAN+rVV10 in our DFT code. The change in the vacuum level is counted from that bare underside too, so it includes any change that the sheet makes by moving the contact's top atoms.", "check_against_measurements": {"summary": "Against published spectra of 18 monolayers on clean conductors (such as those of Bruix et al.), hole barriers were 0.20 eV off (root mean square, and 0.64 at worst), and the change from one channel to another 0.13 eV off, while three monolayer transistors' electron barriers (Xing et al. and Liu et al.) were 0.16 to 0.63 eV under the calculated ones. The change from one contact to another is much less sure: in those spectra it was 0.23 eV off, no better than predicting no change (0.20), and in devices, mostly of thicker flakes that were calculated as one sheet, it was 0.34 eV off against 0.42, a gain that rests on one laboratory's series, with only 5 of 14 large calculated changes measured at half their size or more. One more measured contact gave no result, as its relaxation didn't settle. A later comparison, with one spectrum each of MoSSe, WSSe, PtTe₂, phosphorene, arsenene and PbI₂ (such as that of Sakano et al.), was worse: their hole barriers were 0.38 eV off (0.73 for phosphorene), and a change of channel 0.41 eV, against 0.73 for predicting none. Beyond those, only the dichalcogenides of Mo and W, PtSe₂, InSe and GaSe were compared. The other properties, the metallic compounds and most of the other contacts weren't.", "properties": {"electron barrier": {"bar": "missed, with an error of 0.23 eV in a change of contact in spectra, against 0.20 for predicting no change, though it met the bar in devices and, over all the spectra, for a change of channel", "least_change_taken_as_resolved": "0.45 eV"}, "hole barrier": {"bar": "missed, with an error of 0.23 eV in a change of contact in spectra, against 0.20 for predicting no change, though it met the bar in devices and, over all the spectra, for a change of channel", "least_change_taken_as_resolved": "0.45 eV"}}, "failed": {"a barrier's change between two contacts, against spectra": "an error in a change of 0.23 eV, against a bar of 0.40 and 0.20 for predicting no change, though it beat that against devices"}}, "limits": "This is an ideal, clean and static contact to an undoped sheet, unlike a metal that is evaporated straight onto one. The free sheet's edges are moved rigidly, which leaves out the contact's screening of the gap and the mixing of their states. Barriers read from transistors can be far lower. Only pure Fe, Co and Ni have spin, and no charge density wave is looked for, though a contact's free top layer can relax into one. A thin slab's work function and the change in its vacuum level swing with its thickness, and the sheet can settle differently on each slab. Here the two slabs' changes are 0.01 eV apart (0.1% of the work function).", "notes": ["its edges are moved with the potential at its middle, so once carriers enter a band that lies on one side, the barriers can be off by about 0.3 eV"], "caution": "Some of these results are doubtful; see the notes after them.", "definitions": "The electron barrier is the sheet's conduction edge less the Fermi level, and the hole barrier the Fermi level less its valence edge. The spacing is between the two facing planes of atoms. The work of separation parts the two without letting either relax.", "free_sheet": {"structure": "α", "lattice_A": [4.028, 4.028], "ionisation_energy_eV": 5.498, "electron_affinity_eV": 3.96}, "values": {"electron_barrier_eV": 0.099, "hole_barrier_eV": 1.438, "work_function_of_slab_underside_eV": 4.205, "vacuum_level_change_on_adding_sheet_eV": 1.237, "rigid_work_of_separation_J_per_m2": 0.577, "spacing_between_outer_planes_A": 2.523}, "cells": [{"contact_thickness": "6 planes", "contact_strains": [0.0085, -0.0119], "area_A2": 140.5, "weight": 0.5, "values": {"electron_barrier_eV": 0.122, "hole_barrier_eV": 1.416, "work_function_of_slab_underside_eV": 4.228, "vacuum_level_change_on_adding_sheet_eV": 1.24, "rigid_work_of_separation_J_per_m2": 0.606, "spacing_between_outer_planes_A": 2.5}, "largest_force_eV_per_A": 0.007, "structure_from_learned_potential": {"cell_A": [[0.0, 6.976, 0.0], [-20.139, 0.0, 0.0], [0.0, 0.0, 30.542]], "symbols": ["Se", "In", "Se", "In", "Se", "Se", "In", "Se", "In", "Se", "Se", "In", "Se", "In", "Se", "Se", "In", "Se", "In", "Se", "Se", "In", "Se", "In", "Se", "Se", "In", "Se", "In", "Se", "Se", "In", "Se", "In", "Se", "Se", "In", "Se", "In", "Se", "Se", "In", "Se", "In", "Se", "Se", "In", "Se", "In", "Se", "Ag", "Ag", "Ag", "Ag", "Ag", "Ag", "Ag", "Ag", "Ag", "Ag", "Ag", "Ag", "Ag", "Ag", "Ag", "Ag", "Ag", "Ag", "Ag", "Ag", "Ag", "Ag", "Ag", "Ag", "Ag", "Ag", "Ag", "Ag", "Ag", "Ag", "Ag", "Ag", "Ag", "Ag", "Ag", "Ag", "Ag", "Ag", "Ag", "Ag", "Ag", "Ag", "Ag", "Ag", "Ag", "Ag", "Ag", "Ag", "Ag", "Ag", "Ag", "Ag", "Ag", "Ag", "Ag", "Ag", "Ag", "Ag", "Ag", "Ag", "Ag", "Ag", "Ag", "Ag", "Ag", "Ag", "Ag", "Ag", "Ag", "Ag", "Ag", "Ag"], "positions_A": [[-21.513, 4.448, 16.789], [-21.516, 6.801, 18.024], [-21.469, 6.769, 20.528], [-19.46, 5.586, 22.252], [-21.488, 4.429, 23.52], [-23.509, 7.954, 16.687], [-23.584, 10.263, 18.006], [-23.485, 10.257, 20.508], [-21.472, 9.071, 22.237], [-23.506, 7.924, 23.51], [-17.449, 4.422, 16.754], [-17.434, 6.745, 18.033], [-17.463, 6.762, 20.532], [-15.43, 5.602, 22.203], [-17.429, 4.431, 23.522], [-19.454, 7.901, 16.728], [-19.484, 10.232, 18.026], [-19.459, 10.243, 20.529], [-17.448, 9.076, 22.243], [-19.459, 7.915, 23.542], [-13.417, 4.421, 16.599], [-13.385, 6.728, 17.931], [-13.438, 6.778, 20.433], [-11.406, 5.633, 22.091], [-13.387, 4.456, 23.444], [-15.447, 7.896, 16.709], [-15.382, 10.242, 17.98], [-15.448, 10.256, 20.483], [-13.421, 9.112, 22.146], [-15.402, 7.93, 23.489], [-9.415, 4.436, 16.535], [-9.416, 6.748, 17.875], [-9.384, 6.796, 20.383], [-7.387, 5.625, 22.13], [-9.408, 4.47, 23.412], [-11.436, 7.923, 16.579], [-11.386, 10.246, 17.891], [-11.412, 10.274, 20.396], [-9.392, 9.129, 22.108], [-11.394, 7.948, 23.406], [-5.419, 4.471, 16.677], [-5.438, 6.804, 17.957], [-5.347, 6.789, 20.462], [-3.356, 5.599, 22.213], [-5.396, 4.456, 23.471], [-7.408, 7.968, 16.602], [-7.46, 10.271, 17.937], [-7.364, 10.278, 20.44], [-5.361, 9.099, 22.193], [-7.405, 7.945, 23.434], [-1.691, 4.652, 14.161], [-6.712, 4.654, 14.178], [-3.365, 2.319, 14.177], [-0.005, -0.011, 14.169], [-11.752, 4.644, 14.183], [-8.397, 2.326, 14.192], [-5.042, -0.004, 14.168], [-16.785, 4.647, 14.156], [-13.422, 2.313, 14.182], [-10.099, 0.0, 14.179], [-18.467, 2.321, 14.179], [-15.11, 6.964, 14.161], [-2.514, -0.009, 12.785], [-7.566, 6.972, 12.801], [-4.188, 4.642, 12.792], [-0.848, 2.322, 12.796], [-12.599, -0.006, 12.789], [-9.228, 4.652, 12.802], [-5.878, 2.325, 12.796], [-17.625, 6.973, 12.788], [-14.272, 4.647, 12.786], [-10.905, 2.331, 12.79], [-19.308, 4.645, 12.79], [-15.946, 2.326, 12.791], [-3.356, 2.326, 11.307], [-8.391, 2.326, 11.307], [-5.035, 6.976, 11.307], [-1.678, 4.651, 11.307], [-13.426, 2.326, 11.307], [-10.07, 6.976, 11.307], [-6.713, 4.651, 11.307], [-18.461, 2.326, 11.307], [-15.104, 0.0, 11.307], [-11.748, 4.651, 11.307], [0.0, 0.0, 11.307], [-16.783, 4.651, 11.307], [-4.196, 4.651, 9.854], [-9.23, 4.651, 9.854], [-5.874, 2.326, 9.854], [-2.517, 6.976, 9.854], [-14.265, 4.651, 9.854], [-10.909, 2.326, 9.854], [-7.552, 6.976, 9.854], [-19.3, 4.651, 9.854], [-15.944, 2.326, 9.854], [-12.587, 6.976, 9.854], [-0.839, 2.326, 9.854], [-17.622, 6.976, 9.854], [-5.035, 0.0, 8.344], [-10.07, 6.976, 8.344], [-6.713, 4.651, 8.344], [-3.356, 2.326, 8.344], [-15.104, 6.976, 8.344], [-11.748, 4.651, 8.344], [-8.391, 2.326, 8.344], [0.0, 6.976, 8.344], [-16.783, 4.651, 8.344], [-13.426, 2.326, 8.344], [-1.678, 4.651, 8.344], [-18.461, 2.326, 8.344], [-5.874, 2.326, 7.0], [-10.909, 2.326, 7.0], [-7.552, 0.0, 7.0], [-4.196, 4.651, 7.0], [-15.944, 2.326, 7.0], [-12.587, 0.0, 7.0], [-9.23, 4.651, 7.0], [-0.839, 2.326, 7.0], [-17.622, 0.0, 7.0], [-14.265, 4.651, 7.0], [-2.517, 0.0, 7.0], [-19.3, 4.651, 7.0]]}, "structure_after_dft": {"cell_A": [[0.0, 6.976, 0.0], [-20.139, 0.0, 0.0], [0.0, 0.0, 30.542]], "symbols": ["Se", "In", "Se", "In", "Se", "Se", "In", "Se", "In", "Se", "Se", "In", "Se", "In", "Se", "Se", "In", "Se", "In", "Se", "Se", "In", "Se", "In", "Se", "Se", "In", "Se", "In", "Se", "Se", "In", "Se", "In", "Se", "Se", "In", "Se", "In", "Se", "Se", "In", "Se", "In", "Se", "Se", "In", "Se", "In", "Se", "Ag", "Ag", "Ag", "Ag", "Ag", "Ag", "Ag", "Ag", "Ag", "Ag", "Ag", "Ag", "Ag", "Ag", "Ag", "Ag", "Ag", "Ag", "Ag", "Ag", "Ag", "Ag", "Ag", "Ag", "Ag", "Ag", "Ag", "Ag", "Ag", "Ag", "Ag", "Ag", "Ag", "Ag", "Ag", "Ag", "Ag", "Ag", "Ag", "Ag", "Ag", "Ag", "Ag", "Ag", "Ag", "Ag", "Ag", "Ag", "Ag", "Ag", "Ag", "Ag", "Ag", "Ag", "Ag", "Ag", "Ag", "Ag", "Ag", "Ag", "Ag", "Ag", "Ag", "Ag", "Ag", "Ag", "Ag", "Ag", "Ag", "Ag", "Ag", "Ag"], "positions_A": [[-21.521, 4.465, 16.759], [-21.524, 6.827, 17.973], [-21.47, 6.766, 20.495], [-19.457, 5.587, 22.194], [-21.485, 4.428, 23.483], [-23.532, 7.967, 16.631], [-23.583, 10.27, 17.961], [-23.486, 10.259, 20.476], [-21.471, 9.07, 22.182], [-23.51, 7.927, 23.47], [-17.439, 4.423, 16.724], [-17.449, 6.763, 17.978], [-17.461, 6.754, 20.495], [-15.429, 5.596, 22.144], [-17.428, 4.426, 23.482], [-19.461, 7.922, 16.664], [-19.488, 10.248, 17.978], [-19.46, 10.238, 20.498], [-17.449, 9.071, 22.181], [-19.459, 7.914, 23.506], [-13.397, 4.412, 16.581], [-13.377, 6.725, 17.899], [-13.432, 6.765, 20.413], [-11.407, 5.629, 22.063], [-13.391, 4.448, 23.417], [-15.428, 7.891, 16.686], [-15.379, 10.243, 17.937], [-15.444, 10.244, 20.453], [-13.42, 9.104, 22.098], [-15.405, 7.924, 23.451], [-9.414, 4.45, 16.546], [-9.411, 6.762, 17.858], [-9.394, 6.788, 20.373], [-7.381, 5.629, 22.08], [-9.4, 4.467, 23.383], [-11.422, 7.921, 16.561], [-11.377, 10.238, 17.867], [-11.415, 10.267, 20.379], [-9.395, 9.123, 22.062], [-11.394, 7.948, 23.386], [-5.426, 4.484, 16.636], [-5.439, 6.814, 17.909], [-5.353, 6.786, 20.425], [-3.35, 5.602, 22.158], [-5.392, 4.456, 23.432], [-7.427, 7.979, 16.574], [-7.44, 10.277, 17.898], [-7.375, 10.277, 20.408], [-5.36, 9.102, 22.124], [-7.399, 7.949, 23.398], [-1.672, 4.64, 14.121], [-6.693, 4.643, 14.14], [-3.353, 2.314, 14.134], [0.002, -0.006, 14.126], [-11.755, 4.66, 14.144], [-8.384, 2.316, 14.156], [-5.031, -0.004, 14.135], [-16.796, 4.656, 14.122], [-13.422, 2.329, 14.142], [-10.09, 0.012, 14.145], [-18.466, 2.324, 14.136], [-15.113, 6.989, 14.128], [-2.51, -0.01, 12.786], [-7.559, 6.965, 12.8], [-4.182, 4.645, 12.789], [-0.844, 2.319, 12.782], [-12.596, 0.002, 12.785], [-9.224, 4.653, 12.813], [-5.875, 2.32, 12.786], [-17.62, 6.98, 12.78], [-14.279, 4.657, 12.794], [-10.901, 2.338, 12.79], [-19.305, 4.649, 12.781], [-15.947, 2.335, 12.788], [-3.356, 2.326, 11.316], [-8.391, 2.326, 11.316], [-5.035, 6.976, 11.316], [-1.678, 4.651, 11.316], [-13.426, 2.326, 11.316], [-10.07, 6.976, 11.316], [-6.713, 4.651, 11.316], [-18.461, 2.326, 11.316], [-15.104, 0.0, 11.316], [-11.748, 4.651, 11.316], [0.0, 0.0, 11.316], [-16.783, 4.651, 11.316], [-4.196, 4.651, 9.898], [-9.23, 4.651, 9.898], [-5.874, 2.326, 9.898], [-2.517, 6.976, 9.898], [-14.265, 4.651, 9.898], [-10.909, 2.326, 9.898], [-7.552, 6.976, 9.898], [-19.3, 4.651, 9.898], [-15.944, 2.326, 9.898], [-12.587, 6.976, 9.898], [-0.839, 2.326, 9.898], [-17.622, 6.976, 9.898], [-5.035, 0.0, 8.41], [-10.07, 6.976, 8.41], [-6.713, 4.651, 8.41], [-3.356, 2.326, 8.41], [-15.104, 6.976, 8.41], [-11.748, 4.651, 8.41], [-8.391, 2.326, 8.41], [0.0, 6.976, 8.41], [-16.783, 4.651, 8.41], [-13.426, 2.326, 8.41], [-1.678, 4.651, 8.41], [-18.461, 2.326, 8.41], [-5.874, 2.326, 7.08], [-10.909, 2.326, 7.08], [-7.552, 0.0, 7.08], [-4.196, 4.651, 7.08], [-15.944, 2.326, 7.08], [-12.587, 0.0, 7.08], [-9.23, 4.651, 7.08], [-0.839, 2.326, 7.08], [-17.622, 0.0, 7.08], [-14.265, 4.651, 7.08], [-2.517, 0.0, 7.08], [-19.3, 4.651, 7.08]]}}, {"contact_thickness": "7 planes", "contact_strains": [0.0085, -0.0119], "area_A2": 140.5, "weight": 0.5, "values": {"electron_barrier_eV": 0.077, "hole_barrier_eV": 1.461, "work_function_of_slab_underside_eV": 4.181, "vacuum_level_change_on_adding_sheet_eV": 1.234, "rigid_work_of_separation_J_per_m2": 0.549, "spacing_between_outer_planes_A": 2.546}, "largest_force_eV_per_A": 0.035, "structure_from_learned_potential": {"cell_A": [[0.0, 6.976, 0.0], [-20.139, 0.0, 0.0], [0.0, 0.0, 31.99]], "symbols": ["Se", "In", "Se", "In", "Se", "Se", "In", "Se", "In", "Se", "Se", "In", "Se", "In", "Se", "Se", "In", "Se", "In", "Se", "Se", "In", "Se", "In", "Se", "Se", "In", "Se", "In", "Se", "Se", "In", "Se", "In", "Se", "Se", "In", "Se", "In", "Se", "Se", "In", "Se", "In", "Se", "Se", "In", "Se", "In", "Se", "Ag", "Ag", "Ag", "Ag", "Ag", "Ag", "Ag", "Ag", "Ag", "Ag", "Ag", "Ag", "Ag", "Ag", "Ag", "Ag", "Ag", "Ag", "Ag", "Ag", "Ag", "Ag", "Ag", "Ag", "Ag", "Ag", "Ag", "Ag", "Ag", "Ag", "Ag", "Ag", "Ag", "Ag", "Ag", "Ag", "Ag", "Ag", "Ag", "Ag", "Ag", "Ag", "Ag", "Ag", "Ag", "Ag", "Ag", "Ag", "Ag", "Ag", "Ag", "Ag", "Ag", "Ag", "Ag", "Ag", "Ag", "Ag", "Ag", "Ag", "Ag", "Ag", "Ag", "Ag", "Ag", "Ag", "Ag", "Ag", "Ag", "Ag", "Ag", "Ag", "Ag", "Ag", "Ag", "Ag", "Ag", "Ag", "Ag", "Ag", "Ag", "Ag", "Ag", "Ag"], "positions_A": [[-21.504, 4.445, 18.236], [-21.506, 6.798, 19.472], [-21.46, 6.766, 21.976], [-19.451, 5.583, 23.7], [-21.479, 4.426, 24.968], [-23.5, 7.951, 18.135], [-23.575, 10.26, 19.455], [-23.476, 10.254, 21.957], [-21.463, 9.068, 23.685], [-23.496, 7.921, 24.958], [-17.439, 4.419, 18.202], [-17.424, 6.742, 19.481], [-17.454, 6.759, 21.979], [-15.421, 5.599, 23.651], [-17.421, 4.428, 24.97], [-19.444, 7.898, 18.175], [-19.476, 10.228, 19.473], [-19.45, 10.24, 21.976], [-17.439, 9.072, 23.691], [-19.45, 7.912, 24.99], [-13.407, 4.418, 18.045], [-13.374, 6.725, 19.378], [-13.429, 6.776, 21.88], [-11.397, 5.63, 23.536], [-13.377, 4.453, 24.89], [-15.437, 7.893, 18.157], [-15.372, 10.239, 19.427], [-15.439, 10.253, 21.93], [-13.412, 9.11, 23.593], [-15.393, 7.928, 24.936], [-9.404, 4.432, 17.978], [-9.405, 6.744, 19.32], [-9.374, 6.793, 21.828], [-7.378, 5.623, 23.577], [-9.4, 4.468, 24.858], [-11.426, 7.92, 18.025], [-11.374, 10.244, 19.336], [-11.403, 10.272, 21.841], [-9.383, 9.127, 23.553], [-11.384, 7.945, 24.851], [-5.409, 4.468, 18.124], [-5.428, 6.8, 19.406], [-5.337, 6.786, 21.911], [-3.347, 5.596, 23.662], [-5.388, 4.454, 24.919], [-7.397, 7.964, 18.046], [-7.45, 10.266, 19.384], [-7.354, 10.275, 21.887], [-5.352, 9.096, 23.642], [-7.397, 7.942, 24.881], [-1.692, 4.653, 15.613], [-6.711, 4.654, 15.632], [-3.365, 2.32, 15.631], [-0.005, -0.011, 15.622], [-11.751, 4.644, 15.636], [-8.398, 2.328, 15.646], [-5.041, -0.005, 15.624], [-16.783, 4.646, 15.608], [-13.42, 2.312, 15.636], [-10.098, 0.001, 15.633], [-18.465, 2.321, 15.635], [-15.107, 6.962, 15.613], [-2.515, -0.008, 14.237], [-7.566, 6.973, 14.256], [-4.188, 4.642, 14.244], [-0.848, 2.322, 14.252], [-12.599, -0.008, 14.242], [-9.228, 4.652, 14.254], [-5.879, 2.324, 14.254], [-17.625, 6.973, 14.244], [-14.271, 4.645, 14.238], [-10.905, 2.331, 14.244], [-19.308, 4.644, 14.244], [-15.946, 2.325, 14.245], [-3.356, 2.326, 12.769], [-8.391, 2.326, 12.769], [-5.035, 6.976, 12.769], [-1.678, 4.651, 12.769], [-13.426, 2.326, 12.769], [-10.07, 6.976, 12.769], [-6.713, 4.651, 12.769], [-18.461, 2.326, 12.769], [-15.104, 0.0, 12.769], [-11.748, 4.651, 12.769], [0.0, 0.0, 12.769], [-16.783, 4.651, 12.769], [-4.196, 4.651, 11.294], [-9.23, 4.651, 11.294], [-5.874, 2.326, 11.294], [-2.517, 6.976, 11.294], [-14.265, 4.651, 11.294], [-10.909, 2.326, 11.294], [-7.552, 6.976, 11.294], [-19.3, 4.651, 11.294], [-15.944, 2.326, 11.294], [-12.587, 6.976, 11.294], [-0.839, 2.326, 11.294], [-17.622, 6.976, 11.294], [-5.035, 0.0, 9.857], [-10.07, 6.976, 9.857], [-6.713, 4.651, 9.857], [-3.356, 2.326, 9.857], [-15.104, 6.976, 9.857], [-11.748, 4.651, 9.857], [-8.391, 2.326, 9.857], [0.0, 6.976, 9.857], [-16.783, 4.651, 9.857], [-13.426, 2.326, 9.857], [-1.678, 4.651, 9.857], [-18.461, 2.326, 9.857], [-5.874, 2.326, 8.332], [-10.909, 2.326, 8.332], [-7.552, 0.0, 8.332], [-4.196, 4.651, 8.332], [-15.944, 2.326, 8.332], [-12.587, 0.0, 8.332], [-9.23, 4.651, 8.332], [-0.839, 2.326, 8.332], [-17.622, 0.0, 8.332], [-14.265, 4.651, 8.332], [-2.517, 0.0, 8.332], [-19.3, 4.651, 8.332], [-6.713, 4.651, 7.0], [-11.748, 4.651, 7.0], [-8.391, 2.326, 7.0], [-5.035, 6.976, 7.0], [-16.783, 4.651, 7.0], [-13.426, 2.326, 7.0], [-10.07, 6.976, 7.0], [-1.678, 4.651, 7.0], [-18.461, 2.326, 7.0], [-15.104, 6.976, 7.0], [-3.356, 2.326, 7.0], [0.0, 6.976, 7.0]]}, "structure_after_dft": {"cell_A": [[0.0, 6.976, 0.0], [-20.139, 0.0, 0.0], [0.0, 0.0, 31.99]], "symbols": ["Se", "In", "Se", "In", "Se", "Se", "In", "Se", "In", "Se", "Se", "In", "Se", "In", "Se", "Se", "In", "Se", "In", "Se", "Se", "In", "Se", "In", "Se", "Se", "In", "Se", "In", "Se", "Se", "In", "Se", "In", "Se", "Se", "In", "Se", "In", "Se", "Se", "In", "Se", "In", "Se", "Se", "In", "Se", "In", "Se", "Ag", "Ag", "Ag", "Ag", "Ag", "Ag", "Ag", "Ag", "Ag", "Ag", "Ag", "Ag", "Ag", "Ag", "Ag", "Ag", "Ag", "Ag", "Ag", "Ag", "Ag", "Ag", "Ag", "Ag", "Ag", "Ag", "Ag", "Ag", "Ag", "Ag", "Ag", "Ag", "Ag", "Ag", "Ag", "Ag", "Ag", "Ag", "Ag", "Ag", "Ag", "Ag", "Ag", "Ag", "Ag", "Ag", "Ag", "Ag", "Ag", "Ag", "Ag", "Ag", "Ag", "Ag", "Ag", "Ag", "Ag", "Ag", "Ag", "Ag", "Ag", "Ag", "Ag", "Ag", "Ag", "Ag", "Ag", "Ag", "Ag", "Ag", "Ag", "Ag", "Ag", "Ag", "Ag", "Ag", "Ag", "Ag", "Ag", "Ag", "Ag", "Ag", "Ag", "Ag"], "positions_A": [[-21.512, 4.469, 18.232], [-21.519, 6.828, 19.454], [-21.462, 6.757, 21.972], [-19.447, 5.585, 23.665], [-21.475, 4.429, 24.958], [-23.518, 7.972, 18.118], [-23.569, 10.277, 19.44], [-23.475, 10.251, 21.953], [-21.463, 9.068, 23.662], [-23.504, 7.926, 24.943], [-17.44, 4.419, 18.197], [-17.452, 6.758, 19.448], [-17.454, 6.749, 21.962], [-15.416, 5.598, 23.607], [-17.416, 4.428, 24.946], [-19.462, 7.924, 18.15], [-19.486, 10.252, 19.454], [-19.456, 10.231, 21.971], [-17.437, 9.073, 23.644], [-19.445, 7.915, 24.974], [-13.399, 4.394, 18.063], [-13.377, 6.706, 19.371], [-13.422, 6.764, 21.884], [-11.396, 5.63, 23.54], [-13.384, 4.449, 24.886], [-15.427, 7.878, 18.163], [-15.387, 10.231, 19.406], [-15.436, 10.241, 21.919], [-13.406, 9.106, 23.567], [-15.396, 7.926, 24.914], [-9.41, 4.432, 18.033], [-9.401, 6.744, 19.332], [-9.385, 6.786, 21.848], [-7.373, 5.628, 23.549], [-9.389, 4.465, 24.855], [-11.416, 7.901, 18.046], [-11.379, 10.216, 19.342], [-11.406, 10.265, 21.855], [-9.385, 9.121, 23.534], [-11.385, 7.949, 24.86], [-5.412, 4.475, 18.112], [-5.424, 6.807, 19.381], [-5.342, 6.779, 21.897], [-3.344, 5.599, 23.635], [-5.385, 4.454, 24.904], [-7.416, 7.965, 18.055], [-7.425, 10.263, 19.37], [-7.364, 10.272, 21.879], [-5.354, 9.101, 23.593], [-7.389, 7.947, 24.87], [-1.677, 4.643, 15.567], [-6.701, 4.647, 15.576], [-3.356, 2.309, 15.571], [-0.002, -0.003, 15.57], [-11.755, 4.66, 15.576], [-8.39, 2.317, 15.586], [-5.034, -0.01, 15.561], [-16.795, 4.651, 15.566], [-13.426, 2.333, 15.571], [-10.092, 0.004, 15.576], [-18.464, 2.321, 15.565], [-15.117, 6.986, 15.572], [-2.509, -0.012, 14.204], [-7.559, 6.966, 14.211], [-4.183, 4.642, 14.207], [-0.844, 2.322, 14.204], [-12.6, 0.002, 14.202], [-9.226, 4.652, 14.224], [-5.876, 2.321, 14.206], [-17.623, 6.973, 14.203], [-14.282, 4.659, 14.209], [-10.905, 2.333, 14.205], [-19.307, 4.651, 14.205], [-15.949, 2.331, 14.203], [-3.356, 2.326, 12.751], [-8.391, 2.326, 12.751], [-5.035, 6.976, 12.751], [-1.678, 4.651, 12.751], [-13.426, 2.326, 12.751], [-10.07, 6.976, 12.751], [-6.713, 4.651, 12.751], [-18.461, 2.326, 12.751], [-15.104, 0.0, 12.751], [-11.748, 4.651, 12.751], [0.0, 0.0, 12.751], [-16.783, 4.651, 12.751], [-4.196, 4.651, 11.304], [-9.23, 4.651, 11.304], [-5.874, 2.326, 11.304], [-2.517, 6.976, 11.304], [-14.265, 4.651, 11.304], [-10.909, 2.326, 11.304], [-7.552, 6.976, 11.304], [-19.3, 4.651, 11.304], [-15.944, 2.326, 11.304], [-12.587, 6.976, 11.304], [-0.839, 2.326, 11.304], [-17.622, 6.976, 11.304], [-5.035, 0.0, 9.891], [-10.07, 6.976, 9.891], [-6.713, 4.651, 9.891], [-3.356, 2.326, 9.891], [-15.104, 6.976, 9.891], [-11.748, 4.651, 9.891], [-8.391, 2.326, 9.891], [0.0, 6.976, 9.891], [-16.783, 4.651, 9.891], [-13.426, 2.326, 9.891], [-1.678, 4.651, 9.891], [-18.461, 2.326, 9.891], [-5.874, 2.326, 8.395], [-10.909, 2.326, 8.395], [-7.552, 0.0, 8.395], [-4.196, 4.651, 8.395], [-15.944, 2.326, 8.395], [-12.587, 0.0, 8.395], [-9.23, 4.651, 8.395], [-0.839, 2.326, 8.395], [-17.622, 0.0, 8.395], [-14.265, 4.651, 8.395], [-2.517, 0.0, 8.395], [-19.3, 4.651, 8.395], [-6.713, 4.651, 7.063], [-11.748, 4.651, 7.063], [-8.391, 2.326, 7.063], [-5.035, 6.976, 7.063], [-16.783, 4.651, 7.063], [-13.426, 2.326, 7.063], [-10.07, 6.976, 7.063], [-1.678, 4.651, 7.063], [-18.461, 2.326, 7.063], [-15.104, 6.976, 7.063], [-3.356, 2.326, 7.063], [0.0, 6.976, 7.063]]}}], "notes_on_the_results": {"notes": ["the sheet is polar, so its ionisation energy and affinity are those of the side that faces the contact; on the free sheet's far side the vacuum level differs from that side's by +1.36 eV, in r²SCAN+rVV10", "in the slab's own method the sheet's conduction edge lies at −0.07 eV from the Fermi level, so with 0.1 eV of smearing electrons enter that band and hold the Fermi level there; the electron barrier uses HSE06's edge with its spin–orbit shift, which lies at +0.17 eV from that one", "some of the sheet's atoms lie about a bond's length from the contact's, so mixed states may lie in its gap"]}, "run_times": ["starting structure from the learned potential PET-MAD, 2 runs (122 to 134 atoms): 40 to 67 s each on 16 vCPUs (AMD EPYC, Intel Xeon).", "r²SCAN+rVV10 relaxation in our DFT code, 2 runs (122 to 134 atoms): 713 to 769 s each on 60 vCPUs (AMD EPYC).", "r²SCAN+rVV10 single point in our DFT code, 2 runs (122 to 134 atoms): 209 to 269 s each on 60 vCPUs (AMD EPYC).", "r²SCAN+rVV10 single points on the whole and its two parts in our DFT code, 2 runs (122 to 134 atoms): 295 to 573 s each on 60 vCPUs (AMD EPYC).", "single point in r²SCAN+rVV10, in our DFT code, 2 runs (72 to 84 atoms): 98 to 129 s each on 16 vCPUs (AMD EPYC, Intel Xeon)."]}